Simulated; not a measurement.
{"formula": "MgZn2Se3", "space_group": "Cc", "property": "electronic permittivity and Born charges", "method": {"name": "HSE06 perturbation theory, with the ions held, on the structure from r²SCAN", "program": "dft", "known_error": "In our tests of HSE06 on 19 crystals without moments, the electronic permittivity was typically 2% from the measured one, and at worst 35% too low."}, "notes": ["The indices and the reflectance, at normal incidence, hold well below the gap and above the vibrations, and the polarisability is by Clausius and Mossotti's relation. A single permittivity is a mean over directions, and the single index and the reflectance follow from the mean electronic permittivity. The principal indices are listed lowest first, and the birefringence is their spread.", "Tensors have x along a and y in the plane of a and b, and a Born tensor is that of the atom at its site's listed position, with a row for each direction of the field. An element's sites are numbered in the structure's order.", "The structure's stability wasn't tested in HSE06.", "The remaining notes are on the crystal's structure and ground state.", "The gap in r²SCAN is typically 20 to 30% too narrow, by our tests."], "values": {"electronic_permittivity": 5.37, "refractive_index": 2.32, "principal_refractive_indices": [2.314, 2.314, 2.322], "birefringence": 0.008, "reflectance_below_the_gap": 0.158, "electronic_polarisability_Å3_per_formula_unit": 20.3, "electronic_permittivity_tensor": [[5.36, 0, -0.01], [0, 5.35, 0], [-0.01, 0, 5.39]], "born_charges_e": [{"site": "Mg", "mean": 1.92, "tensor": [[1.93, -0.01, 0.05], [-0.01, 1.96, -0.09], [0.05, 0.08, 1.88]]}, {"site": "Zn1", "mean": 2.04, "tensor": [[2.01, 0.08, 0.09], [-0.14, 2.04, -0.08], [0.09, 0.08, 2.07]]}, {"site": "Zn2", "mean": 2.04, "tensor": [[2.06, 0.1, -0.13], [-0.12, 2.0, -0.01], [-0.13, 0.01, 2.06]]}, {"site": "Se1", "mean": -1.98, "tensor": [[-2.06, 0.09, -0.01], [0.08, -2.04, -0.06], [-0.05, -0.03, -1.85]]}, {"site": "Se2", "mean": -2.02, "tensor": [[-2.04, 0.11, -0.07], [0.08, -1.93, -0.08], [-0.07, -0.03, -2.09]]}, {"site": "Se3", "mean": -2.0, "tensor": [[-1.9, 0.03, 0.08], [0.01, -2.04, -0.03], [0.12, 0, -2.07]]}]}, "structure": {"cell": {"a": 7.051, "b": 12.238, "c": 7.042, "beta": 109.34}, "sites": [["Mg", "4a", 0, 0.0856, 0], ["Zn", "4a", 0.0007, 0.2527, 0.5005], ["Zn", "4a", 0.0019, 0.4172, 0.0005], ["Se", "4a", 0.37, 0.411, 0.1162], ["Se", "4a", 0.3714, 0.2432, 0.629], ["Se", "4a", 0.3861, 0.0824, 0.1296]], "relaxed_in": "r²SCAN", "starting_structure": "a calculated one from the Alexandria database"}, "ground_state": {"method": "r²SCAN", "program": "dft", "energy_above_hull_meV_per_atom": 13, "magnetic_order": "none"}, "run_times": {"this_property": ["HSE06 single point (12 atoms, 3×3×3 k-mesh): 28 s on 16 vCPUs (AMD EPYC).", "HSE06 DFPT permittivity and Born charges with their ground state (12 atoms, 3×3×3 k-mesh, 6×6×6 k-mesh for the field's response in a reduced basis, 2×2×2 k-mesh for the exact exchange in that response): 20 min on 32 vCPUs (AMD EPYC).", "Together these used 11 vCPU-hours."]}}